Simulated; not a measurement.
{"formula": "Na3CuO2", "space_group": "Ibam", "property": "refractive index and optical absorption", "method": {"name": "r²SCAN by independent particles, moved to HSE06's gap, without excitons, local fields, phonons or spin–orbit coupling", "program": "dft", "known_error": "In our tests on 54 crystals with direct gaps over 1.2 eV, it missed the refractive index measured below the gap by 3% on average, while Abbe numbers were about a quarter too high, and absorption near the edge was often only half the measured."}, "notes": ["The onsets share the error of HSE06's gap. In our tests on 80 compounds of Cu or Ag, HSE06 missed the measured gap by 0.35 eV on average, and was usually too narrow.", "The remaining notes are on the crystal's structure and ground state.", "r²SCAN binds monovalent Cu in oxides too weakly against divalent Cu and the metal, by about 0.1 eV for each Cu atom in our test against measurement. So it makes Cu₂O unstable against CuO and Cu, though the real one is stable.", "r²SCAN puts Cu's and Ag's filled d levels too high, so such a compound's gap is typically 0.8 to 1.5 eV too narrow, and can close."], "values": {"refractive_index_at_long_wavelengths": 1.84, "electronic_permittivity": 3.37, "refractive_index_at_589_nm": 1.91, "refractive_index_at_589_nm_by_polarisation": {"along a": 1.89, "along b": 1.89, "along c": 1.94}, "birefringence_at_long_wavelengths": 0.039, "birefringence_at_589_nm": 0.05, "abbe_number": null, "onset_of_direct_absorption_at_1_per_μm_eV": 3.34, "onset_above_band_gap_eV": 0.81, "onset_of_direct_absorption_at_10_per_μm_eV": 4.51, "direct_absorption_at_589_nm_per_μm": 0, "efficiency_of_an_ideal_solar_cell_0.5_μm_thick_by_direct_absorption_percent": 2.9}, "structure": {"cell": {"a": 5.251, "b": 10.404, "c": 5.902}, "sites": [["Na", "4a", 0, 0, 0.25], ["Na", "8g", 0, 0.2618, 0.25], ["Cu", "4d", 0.5, 0, 0], ["O", "8j", 0.2482, 0.1257, 0]], "relaxed_in": "r²SCAN", "starting_structure": "a calculated one from the Open Quantum Materials Database"}, "ground_state": {"method": "r²SCAN", "program": "dft", "energy_above_hull_meV_per_atom": 7, "magnetic_order": "none"}, "notes_on_the_results": {"notes": ["Every transition is moved up by 1.02 eV, which makes the least direct gap 2.70 eV, as in HSE06. The band gap in HSE06 is 2.53 eV, and without phonons nothing is absorbed between the two.", "The transition across r²SCAN's least direct gap, at Γ, is forbidden or nearly so: its Kane energy 2|p|²/m is under 0.01 eV. The first transition at that point whose mean Kane energy is 1 eV or more lies 2.01 eV higher.", "Direct absorption that is under 1 per μm, but can still matter in a thick piece, begins at the least direct gap of 2.70 eV.", "Some polarisation reaches 1 per μm at 3.05 eV, and at 3.46 eV all of them do, a spread of 0.40 eV. By axis, it is first reached at 3.05 eV along a, 3.43 eV along b and 3.46 eV along c.", "Up to 10 eV, the mean ε₂, smoothed by 0.1 eV, has a peak of 7.2 at 5.5 eV.", "The mean index rises by 0.0586 from 656 to 486 nm, for an Abbe number of 15.5, which doesn't count, since the crystal absorbs at or near those wavelengths.", "Sunlight (AM1.5G) offers 5.8 mA/cm² above the band gap of 2.53 eV, of which a film 500 nm thick on a mirror, with no reflection at its front, absorbs 1.4 by direct transitions. With only the radiative loss of a perfect absorber with that gap, a film's efficiency would be 2.9%.", "The remaining notes are on the crystal's structure and ground state.", "The crystal lies 7 meV per atom above another structure of this formula, one from the Materials Project in space group P4_2/mnm."]}, "run_times": {"this_property": ["HSE06 single point with band energies (12 atoms, 75 k-points, bands at 2 k-points): 25 s on 16 vCPUs (Intel Xeon).", "r²SCAN single point with independent-particle optics (12 atoms, 120 k-points, 60-point k-mesh for the optics, 94 bands, k·p interpolation between the k-points): 48 s on 4 vCPUs (Intel Xeon).", "r²SCAN single point with independent-particle optics (12 atoms, 120 k-points, 1 k-point for the optics, 18 empty bands): 15 s on 4 vCPUs (Intel Xeon).", "Together these used 11 vCPU-minutes."]}}